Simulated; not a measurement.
{"formula": "CsPb(BF4)Cl2", "space_group": "P-4m2", "property": "refractive index and optical absorption", "method": {"name": "r²SCAN with spin–orbit coupling, by independent particles, with the shift that would give HSE06's gap without the coupling, and without excitons, local fields or phonons", "program": "dft", "known_error": "In our tests it missed 15 measured gaps of compounds of Tl, Pb or Bi by 0.4 eV on average, mostly too low, and eight refractive indices were 4% too high."}, "notes": ["Each transition is smeared by 0.1 eV, which limits how well an onset is placed.", "Local fields, which are strong in a molecule or a molecular ion, would lower the index most along its bonds, and can halve the birefringence.", "In our tests on five halides of Tl or Pb, HSE06's gap with the coupling was 0.4 to 1.0 eV narrower than the measured one.", "The remaining notes are on the crystal's structure and ground state.", "Without spin–orbit coupling, the gap in r²SCAN of a halide of Tl or Pb is typically about 10% too narrow.", "With spin–orbit coupling a gap in r²SCAN is usually too narrow, so it needn't be nearer the real one than the gap without."], "values": {"refractive_index_at_long_wavelengths": 1.73, "electronic_permittivity": 2.99, "refractive_index_at_589_nm": 1.78, "refractive_index_at_589_nm_by_polarisation": {"across c": 1.86, "along c": 1.63}, "birefringence_at_long_wavelengths": 0.183, "birefringence_at_589_nm": 0.235, "abbe_number": 16, "onset_of_direct_absorption_at_1_per_μm_eV": 3.46, "onset_above_band_gap_eV": 0.14, "onset_of_direct_absorption_at_10_per_μm_eV": 4.05, "direct_absorption_at_589_nm_per_μm": 0, "efficiency_of_an_ideal_solar_cell_0.5_μm_thick_by_direct_absorption_percent": 1.4}, "structure": {"cell": {"a": 5.456, "c": 6.699}, "sites": [["Cs", "1a", 0, 0, 0], ["Pb", "1c", 0.5, 0.5, 0.5], ["B", "1b", 0.5, 0.5, 0], ["Cl", "2g", 0, 0.5, 0.3729], ["F", "4k", 0.2909, 0.5, 0.878]], "relaxed_in": "r²SCAN", "starting_structure": "a calculated one from the Alexandria database"}, "ground_state": {"method": "r²SCAN", "program": "dft", "energy_above_hull_meV_per_atom": 21, "magnetic_order": "none"}, "notes_on_the_results": {"notes": ["Every transition is moved up by 0.45 eV, which without the coupling would make the least direct gap 4.61 eV, as in HSE06. The coupling narrows r²SCAN's least direct gap by 1.15 eV, to 3.01 eV, which the shift makes 3.46 eV. It narrows r²SCAN's band gap by 1.14 eV, and the same change turns the 4.45 eV in HSE06 into 3.32 eV.", "Some polarisation reaches 1 per μm at 3.46 eV, and at 4.23 eV all of them do, a spread of 0.77 eV. By axis, it is first reached at 3.46 eV across c and 4.23 eV along c.", "Up to 10 eV, the mean ε₂, smoothed by 0.1 eV, has peaks of 2.1 at 5.2 eV, 1.8 at 6.3 eV and 1.8 at 8.0 eV.", "The mean indices, the absorption, its onsets and the efficiency are from n and k averaged over the three principal polarisations, whose permittivities are the eigenvalues of the complex tensor. The electronic permittivity is the mean of those eigenvalues in the static limit, and so needn't be the mean index squared.", "Without the coupling, by the same functional and shift, absorption would reach 1 per μm at 4.61 eV, which is 0.16 eV above its band gap of 4.45 eV; the spread between polarisations would be 0.46 eV; the index at 589 nm would be 1.73; the Abbe number would be 24.5; a film's efficiency would be 0.0%."]}, "run_times": {"this_property": ["r²SCAN single point (9 atoms, 54 k-points): 8 s on 4 vCPUs (Intel Xeon).", "HSE06 single point with band energies (9 atoms, 32 k-points, bands at 1 k-point): 19 s on 16 vCPUs (Intel Xeon).", "r²SCAN+SOC single point with band energies (9 atoms, 54 k-points, with a search for the band edges over many further k-points): 20 s on 16 vCPUs (Intel Xeon).", "r²SCAN+SOC single point with independent-particle optics (9 atoms, 72 k-points, 9,000-point k-mesh for the optics, 144 bands): 11 min on 16 vCPUs (Intel Xeon).", "r²SCAN single point with independent-particle optics (9 atoms, 72 k-points, 9,000-point k-mesh for the optics, 72 bands): 1.7 min on 16 vCPUs (Intel Xeon).", "r²SCAN single point with independent-particle optics (9 atoms, 5×5×5 k-mesh, 72 bands, k·p interpolation between the k-points): 27 s on 4 vCPUs (Intel Xeon).", "Together these used 3.5 vCPU-hours."]}}